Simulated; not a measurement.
{"conductor": "Al3Sc (L12)", "space_group": "Pm-3m (221)", "shape": "a free-standing (100) film with both faces ending in Al", "atoms_in_the_bare_cut's_repeat": "Al5Sc", "cover_on_the_upper_face": "F", "nominal_thickness_nm_at_r²SCAN's_lattice": 0.61, "series": ["The (100) films of Al3Sc (L12) with both faces ending in Al, with F on the upper face", "Covers on the 0.61 nm (100) film of Al3Sc (L12) with both faces ending in Al"], "about": "The ballistic conductance counts the channels that are open along the current, with the atoms at rest. It's the most that this perfect periodic structure could pass, with ideal contacts, and isn't a resistivity: a real line conducts far less once it's longer than a mean free path, and roughness can scatter its surface's states most.", "method": "Plane-wave PAW DFT in VASP, in r²SCAN, PBEsol and RPBE, at 450 eV, with the datasets F, Al and Sc_sv, about 13 Å of vacuum and no dipole correction. The structure is r²SCAN's, and in PBEsol and RPBE it's scaled evenly to that method's own bulk volume, without being relaxed again. The self-consistent run, which gives the work function, has a Gaussian smearing of 0.06 eV, and k-points that span 60 Å or more. In its fixed potential we took the bands and their slopes at 948 k-points in r²SCAN, on a mesh that is 3 times as fine near the Fermi level. Our own script then continued each level linearly across its cell of that mesh, found the chemical potential at 300 K, and averaged the number of open channels over the electrons' energies. The bulk's values are calculated likewise, along the same direction. The nominal thickness is that of a layer that holds the conductor's atoms at the bulk's mean volume for an atom. The adsorption energy is over the bare film and half of a molecule of F2, at 0 K and with no zero-point energy, so a negative one binds. 1 fΩ m² is 10⁻¹⁵ Ω m², and one quantum is 77.5 µS.", "structure_found_by": "It's a flat cut through the crystal. It keeps r²SCAN's bulk lattice along its plane, in the shortest repeat. PBEsol relaxed all its atoms, both as cut and from a shaken start with no symmetry. The shaken one ended no lower, to within 4 meV, so r²SCAN then relaxed the other. Longer repeats and other packings weren't searched, so it needn't be the lowest form, and a real film might reconstruct or break up. One F atom in each repeat was then set on the upper face at 6 places in turn, and the whole film was shaken and relaxed in PBEsol. Those ended up to 0.14 eV apart, and r²SCAN relaxed the lowest, in any symmetry that it nearly had and that cost it no energy. It did the same for the next that was over 0.02 eV higher, and this is the lower of the two. Other coverages, other orders and starts beneath the face weren't tried. The cover has one atom in each repeat of the bare film, or 6.0 per nm². It's perfectly ordered, so it changes the bands but scatters nothing. Its atoms lie 4.1 Å apart, in rows that are 4.1 Å apart and run at 0° to [010] and 45° to [011]. r²SCAN's relaxation has 0.1 eV of smearing, and k-points that span 40 Å or more. With those it also tried a start with parallel moments. No moment of 0.1 μB stayed that lowers the cell by 3 meV, so the final runs start with no spin.", "tests": "Our sums gave free electrons' exact conductance within 1% in one, two and three dimensions, but they can miscount at a node or a small gap, usually upwards, unless the mesh there is very fine. Several metals' bulk conductances are within about 1% of those that a second code, our DFT code, gave by another method, and CoSi's and CuAl2's within 3%. A finer mesh moved most tested bulks' by at most about 1%. In seven films, of Cu, Ru, Mo, NiAl, MoP, CoSi and NbAs, a cutoff of 600 eV, 5 Å more vacuum, denser k-points or a finer mesh for the bands moved r²SCAN's conductance by at most 1.1%, its excess energy by 0.4% and its work function by 0.03 eV (0.7%). ", "lab_check": "The conductance hasn't been checked against measurements. The work functions missed our check, on 24 clean faces of ten elements, in films of 1.5 nm or more, against Derry, Kern and Worth's recommended values (as arXiv:1902.07811 quotes them). On average r²SCAN's were 0.28 eV (5.9%) off, PBEsol's 0.20 eV (4.2%) and RPBE's 0.41 eV (8.7%), mostly too low, where our mark was 5%. Their changes between faces were 38 to 43% off, against a mark of 35%, though about 89% had the right sign.", "results": {"r²SCAN": {"ballistic_conductance_along": {"[010]": {"in_quanta_of_2e2_over_h_per_nm_of_width": 5.36, "per_area_of_the_cross_section_per_fOhm_m2": 0.678, "the_bulk's_per_fOhm_m2": 0.581, "over_the_bulk's": 1.17, "over_the_bare_film's": 1.02, "quanta_with_the_chemical_potential_shifted_by_eV": {"-0.2": 4.28, "-0.1": 4.83, "+0.1": 5.64, "+0.2": 5.2}, "conductivity_over_the_bulk's_if_all_states_had_one_lifetime": 0.851}, "[011]": {"in_quanta_of_2e2_over_h_per_nm_of_width": 5.02, "per_area_of_the_cross_section_per_fOhm_m2": 0.635, "the_bulk's_per_fOhm_m2": 0.571, "over_the_bulk's": 1.11, "over_the_bare_film's": 0.922, "quanta_with_the_chemical_potential_shifted_by_eV": {"-0.2": 3.75, "-0.1": 4.37, "+0.1": 5.66, "+0.2": 5.8}, "conductivity_over_the_bulk's_if_all_states_had_one_lifetime": 0.887}}, "density_of_states_at_the_chemical_potential_per_eV_and_atom_of_the_conductor": 0.462, "the_bulk's_density_of_states": 0.291, "mean_of_the_two_faces'_work_functions_eV": 4.19, "adsorption_energy_eV_per_atom": -4.51}, "PBEsol": {"lengths_scaled_by": 0.9967, "ballistic_conductance_along": {"[010]": {"in_quanta_of_2e2_over_h_per_nm_of_width": 5.44, "per_area_of_the_cross_section_per_fOhm_m2": 0.69, "the_bulk's_per_fOhm_m2": 0.584, "over_the_bulk's": 1.18, "over_the_bare_film's": 1.02, "quanta_with_the_chemical_potential_shifted_by_eV": {"-0.2": 4.5, "-0.1": 4.92, "+0.1": 5.83, "+0.2": 5.1}, "conductivity_over_the_bulk's_if_all_states_had_one_lifetime": 0.86}, "[011]": {"in_quanta_of_2e2_over_h_per_nm_of_width": 5.14, "per_area_of_the_cross_section_per_fOhm_m2": 0.652, "the_bulk's_per_fOhm_m2": 0.576, "over_the_bulk's": 1.13, "over_the_bare_film's": 0.926, "quanta_with_the_chemical_potential_shifted_by_eV": {"-0.2": 3.99, "-0.1": 4.49, "+0.1": 5.95, "+0.2": 5.77}, "conductivity_over_the_bulk's_if_all_states_had_one_lifetime": 0.899}}, "density_of_states_at_the_chemical_potential_per_eV_and_atom_of_the_conductor": 0.489, "the_bulk's_density_of_states": 0.31, "mean_of_the_two_faces'_work_functions_eV": 4.2, "adsorption_energy_eV_per_atom": -4.31}, "RPBE": {"lengths_scaled_by": 1.0122, "ballistic_conductance_along": {"[010]": {"in_quanta_of_2e2_over_h_per_nm_of_width": 5.45, "per_area_of_the_cross_section_per_fOhm_m2": 0.68, "the_bulk's_per_fOhm_m2": 0.574, "over_the_bulk's": 1.19, "over_the_bare_film's": 0.984, "quanta_with_the_chemical_potential_shifted_by_eV": {"-0.2": 4.86, "-0.1": 5.02, "+0.1": 5.53, "+0.2": 5.23}, "conductivity_over_the_bulk's_if_all_states_had_one_lifetime": 0.894}, "[011]": {"in_quanta_of_2e2_over_h_per_nm_of_width": 5.11, "per_area_of_the_cross_section_per_fOhm_m2": 0.638, "the_bulk's_per_fOhm_m2": 0.562, "over_the_bulk's": 1.14, "over_the_bare_film's": 0.891, "quanta_with_the_chemical_potential_shifted_by_eV": {"-0.2": 4.3, "-0.1": 4.53, "+0.1": 5.5, "+0.2": 5.74}, "conductivity_over_the_bulk's_if_all_states_had_one_lifetime": 0.926}}, "density_of_states_at_the_chemical_potential_per_eV_and_atom_of_the_conductor": 0.509, "the_bulk's_density_of_states": 0.328, "mean_of_the_two_faces'_work_functions_eV": 4.14, "adsorption_energy_eV_per_atom": -4.07}}, "agreement_on_the_conductance_per_area": {"[010]": {"range_across_methods_as_percent_of_their_mean": 2, "it_is": "above the bulk's in every method"}, "[011]": {"range_across_methods_as_percent_of_their_mean": 3, "it_is": "above the bulk's in every method"}}, "inside_the_film": {"about": "In r²SCAN. The shares of the conductance along [010] weigh each state by its projections on the atoms' spheres, which favour d orbitals.", "layers": 3, "spacings_of_the_top_layers_in_the_bulk_and_here_A": [[2.043, 2.006], [2.043, 2.053]], "the_cover": {"atoms_per_nm2": 6.0, "height_over_the_conductor's_highest_atom_A": 1.28, "bonds_within_1.25_times_its_shortest_A": {"Al": [1.9, 1.9]}, "percent_of_the_conductance": 4.3}, "percent_of_the_conductance_by_layer_from_the_top": [["Al2", 17.3], ["AlSc", 51.6], ["Al2", 26.8]]}, "structure_in_r²SCAN": {"repeat_A": [[4.0866, 0.0, 0.0], [0.0, 4.0866, 0.0]], "currents'_directions": {"[010]": [1.0, 0.0, 0.0], "[011]": [0.707, 0.707, 0.0]}, "atoms_A": [["Al", 1.962, 3.998, 7.428], ["Al", -0.091, 1.964, 7.428], ["Al", 1.945, 1.948, 9.443], ["Sc", -0.085, 4.004, 9.518], ["Al", 1.971, 4.104, 11.487], ["Al", 0.015, 1.974, 11.487], ["F", 1.127, 1.13, 12.769]]}, "run_times": ["r²SCAN relaxation of a bulk crystal, in VASP, 3 runs (1 to 4 atoms): 12 to 28 s each on 16 vCPUs (AMD EPYC).", "r²SCAN bands of a bulk crystal, in VASP (4 atoms): 249 s on 32 vCPUs (Intel Xeon).", "PBEsol relaxation of a bulk crystal, in VASP, 4 runs (1 to 4 atoms): 6 to 19 s each on 16 vCPUs (AMD EPYC).", "PBEsol bands of a bulk crystal, in VASP (4 atoms): 132 s on 32 vCPUs (AMD EPYC).", "RPBE relaxation of a bulk crystal, in VASP, 4 runs (1 to 4 atoms): 6 to 17 s each on 16 vCPUs (AMD EPYC).", "RPBE bands of a bulk crystal, in VASP (4 atoms): 50 s on 32 vCPUs (AMD EPYC).", "PBEsol relaxation of a film, in VASP, 10 runs (6 to 7 atoms): 23 to 505 s each on 16 vCPUs (AMD EPYC, Intel Xeon).", "r²SCAN relaxation of a film, in VASP, 3 runs (6 to 7 atoms): 47 to 340 s each on 16 vCPUs (AMD EPYC, Intel Xeon).", "r²SCAN single point of a film, in VASP, 4 runs (6 to 7 atoms): 75 to 294 s each on 16 vCPUs (AMD EPYC, Intel Xeon).", "r²SCAN bands of a film, in VASP, 2 runs (6 to 7 atoms): 1,227 to 1,895 s each on 16 vCPUs (AMD EPYC, Intel Xeon).", "r²SCAN single point of a bulk crystal, in VASP, 2 runs (1 to 4 atoms): 20 to 131 s each on 16 vCPUs (AMD EPYC).", "PBEsol bands of a film, in VASP, 2 runs (6 to 7 atoms): 675 to 1,227 s each on 16 vCPUs (AMD EPYC).", "PBEsol single point of a bulk crystal, in VASP, 2 runs (1 to 4 atoms): 5 to 25 s each on 16 vCPUs (AMD EPYC).", "RPBE bands of a film, in VASP, 2 runs (6 to 7 atoms): 384 to 1,157 s each on 16 vCPUs (AMD EPYC).", "RPBE single point of a bulk crystal, in VASP, 2 runs (1 to 4 atoms): 37 to 124 s each on 16 vCPUs (AMD EPYC).", "r²SCAN relaxation of a molecule, in VASP, 2 runs (2 atoms): 22 to 31 s each on 16 vCPUs (AMD EPYC).", "r²SCAN single point of a molecule, in VASP (2 atoms): 42 s on 16 vCPUs (AMD EPYC).", "PBEsol single point of a film, in VASP (6 atoms): 40 s on 16 vCPUs (Intel Xeon).", "PBEsol relaxation of a molecule, in VASP, 2 runs (2 atoms): 6 to 47 s each on 16 vCPUs (AMD EPYC).", "PBEsol single point of a molecule, in VASP (2 atoms): 12 s on 16 vCPUs (AMD EPYC).", "RPBE single point of a film, in VASP (6 atoms): 44 s on 16 vCPUs (AMD EPYC).", "RPBE relaxation of a molecule, in VASP, 2 runs (2 atoms): 8 to 17 s each on 16 vCPUs (AMD EPYC).", "RPBE single point of a molecule, in VASP (2 atoms): 12 s on 16 vCPUs (AMD EPYC)."]}